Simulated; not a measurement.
{"formula": "SrO", "space_group": "Fm-3m", "property": "the gap, split-off energies, and Rashba and valley splittings of an insulator", "method": {"name": "a study of the band edges with spin–orbit coupling, starting from the crystal as relaxed in r²SCAN", "program": "dft", "settings": {"functional": "r2SCAN"}, "run_in": "r²SCAN with spin–orbit coupling", "as_run": ["The DFT code calculated the crystal again in r²SCAN with spin–orbit coupling, self-consistently and with no atom moved."], "in_general": "The DFT code finds the band edges self-consistently with spin–orbit coupling, on the ground state's structure. A Rashba or other linear coefficient is half the slope at which the spins' branches part, from where time reversal joins them. In r²SCAN, split-off energies lie typically 5% under the measurements in Carrier and Wei (arXiv:cond-mat/0403409). One giant Rashba splitting matches Sakano's photoemission (arXiv:1205.3005). The gaps are too narrow. The DFT code gives the levels and spins. Our own scripts take their differences and slopes, and take the crystal field out of a split-off energy by Hopfield's model."}, "notes": ["The DFT code calculated the crystal again in r²SCAN with spin–orbit coupling, self-consistently and with no atom moved.", "The crystal has an inversion, which with time reversal keeps every level twofold, so no band's spins are split."], "values": {"band_gap_with_spin–orbit_coupling_in_r²SCAN_in_eV": 3.78, "split-off_energy_of_the_valence_edge_in_r²SCAN_in_eV": 0.06, "spin_splitting_at_the_valence_edge_in_r²SCAN_in_meV": 0, "linear_coefficient_of_the_valence_edge's_spin_splitting_in_r²SCAN_in_eV_Å": 0, "share_of_Rashba's_pattern_in_the_valence_edge's_spins_in_r²SCAN_in_%": 0, "share_of_the_valence_edge's_spins_on_one_axis_in_r²SCAN_in_%": null, "overall_share_of_the_valence_edge's_spins_on_one_axis_in_r²SCAN_in_%": null, "split-off_energy_of_the_conduction_edge_in_r²SCAN_in_eV": null, "spin_splitting_at_the_conduction_edge_in_r²SCAN_in_meV": 0, "linear_coefficient_of_the_conduction_edge's_spin_splitting_in_r²SCAN_in_eV_Å": 0, "share_of_Rashba's_pattern_in_the_conduction_edge's_spins_in_r²SCAN_in_%": 0, "share_of_the_conduction_edge's_spins_on_one_axis_in_r²SCAN_in_%": null, "overall_share_of_the_conduction_edge's_spins_on_one_axis_in_r²SCAN_in_%": null, "valley_splitting_of_the_valence_edge_in_r²SCAN_in_meV": 0}, "structure": {"cell": {"a": 5.16}, "sites": [["Sr", "4a", 0, 0, 0], ["O", "4b", 0.5, 0.5, 0.5]], "relaxed_in": "r²SCAN", "starting_structure": "a measured one from the Crystallography Open Database"}, "notes_on_the_results": {"notes": ["Band gap with the coupling: 3.78 eV, indirect, from Γ to X, against 3.80 eV without it. At the conduction edge's k-point the direct gap is only 63 meV wider.", "Without the coupling, the valence edge at Γ is a threefold level. With it, the edge there is fourfold, counting spins, and a twofold level lies 60 meV lower, which is the split-off energy.", "Without the coupling, the conduction edge isn't a threefold level that lies clear of the other bands, so it gets no split-off energy."]}, "run_times": {"this_calculation": ["r²SCAN+SOC single point with band energies (2 atoms, 7×7×7 k-mesh, with a search for the band edges over many further k-points): 3 s on 4 vCPUs (Intel Xeon)."]}}